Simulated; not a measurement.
{"subject": "A step of wet etching: the Si–H bond of Si(OSiH₃)₂(SiH₃)–H, attacked in water by H₃O⁺ (hydrolysis), with 3 further water molecules", "context": "The cluster is a free molecule that stands for one site of silicon's native oxide, with no lattice to hold it. The etchant is met in acid baths. Clusters and etchants are crossed systematically, so this needn't be a workable etch, and one step's rate isn't a film's etch rate.", "cluster_smiles": "[SiH3]O[Si:1]([SiH3])(O[SiH3])[H:2]", "etchant_smiles": "[OH3+:3]", "numbered_atoms": "1 is the centre, 2 leaves it, and 3 or an atom like it attacks. Protons on N, O, S and halogens are free to move, so the names are of the starting forms.", "total_charge": 1, "method": {"search": "A learned potential (OrbMol-v2), with a correction for the solvent that we fitted to DFT, searched at random for the complexes, intermediates and saddles, with protons passing directly or by way of the other molecules. It kept only paths on which the named etchant breaks the named bond, though a water may bind the centre too, and which leave the cluster's other bonds whole. So an attack by another of the molecules, on another bond or on a capping group may be faster. Most of that search ran on a quicker network that we taught to copy the potential, which then refined the lowest. All structures are closed shells, so no path by way of radicals, or of the solid's own electrons and holes, was searched.", "structures_and_vibrations": "B3LYP-D4 in PySCF, in a C-PCM continuum of water with SMD's radii (but at least 2 Å for metals), then converged the lowest candidates, followed each saddle downhill to both its ends by relaxations in short steps, and gave the vibrations, by differences of its forces. Its basis is def2-SVP on H to F, and def2-TZVP on heavier atoms without the main groups' f functions, with diffuse functions on N, chalcogens and halogens. Every structure, vibration and energy here is from DFT or beyond. ", "energies": "Final energies are single points by PySCF, in the def2-TZVPD basis with density fitting, in SMD's continuum of water at 25 °C, with SMD18's radii for Br and I and at least 2 Å for each metal. Elements past Kr have def2's scalar-relativistic core potentials, and there is no other relativity, no spin–orbit coupling and no counterpoise correction. The second continuum is C-PCM, with 1.2 times the van der Waals radii (1.32 Å for H, and at least 2.4 Å for metals) and no surface tensions. The values in a vacuum are on the same structures. There most ions with two or more negative charges don't bind their last electrons, which only the basis holds in. CCSD(T) is a composite estimate of its basis limit in a vacuum, with ωB97M-V's solvation energy added: Hartree–Fock in quadruple zeta, MP2's correlation extrapolated from triple and quadruple zeta (both by PySCF), and Psi4's DLPNO-CCSD(T) less its local MP2 in triple zeta, with its normal cut-offs, but for a tight one on pairs and looser ones on triples. The bases are jun-cc-pV(n+d)Z for H, B to F and Al to Cl, cc-pwCVnZ for the d block, and aug-cc-pwCVnZ less its highest diffuse shell for the heavier p block, with core potentials from Cu on. The d block's outer cores and the heavier p block's d shells are correlated, and other cores are frozen. On 14 small reactions of ours, the local approximation was 0.014 eV (0.6% of their mean size) from canonical CCSD(T) on average, and at most 0.04 eV (3%), and bound every complex a little too weakly.", "charges_and_bond_orders": "Charges, Wiberg's bond orders (both in intrinsic atomic orbitals) and frontier levels are ωB97M-V's in SMD. Atoms are numbered by their lines in that point's own structure, and angles are in degrees.", "free_energies": "A free energy adds to each method's energy the zero-point and thermal terms of a rigid rotor and harmonic oscillator, with Grimme's free-rotor entropy for soft modes, at 1 mol/L. Each state is the lowest arrangement that was found for it, with no symmetry number or entropy of conformers, so values are for one bond. Changes of conformer and of hydrogen bonds, the moves of protons away from an intermediate's centre or within the reactants' and products' complexes, and a metal's uptake of water are all taken to be fast.", "barriers_and_rates": "The barrier is the largest rise in free energy along the path, from the separate reactants, their complex, or any intermediate that is reached before that rise's top. B3LYP-D4, with estimated thermal terms, judges which minima off the path are so reached. But where such a minimum seemed deep enough to raise the barrier, and its way in lay within about 30 kJ/mol of that top, ωB97M-V at 25 °C settles it for all methods. Every method's barrier is along the path that is lowest by ωB97M-V, which needn't be its own lowest. Rates are Eyring's, with no tunnelling or recrossing. The continuum is that of pure water at 25 °C at every temperature, which is a rough stand-in for a hot or concentrated bath, and its own entropy is counted in the energy. Bringing molecules together costs a gas's entropy here, so a barrier from the separate reactants probably grows too fast with temperature, by roughly 15 kJ/mol in 100 K, and these rates give no reliable activation energy."}, "known_errors": "These calculations missed their check against measurements, in every method. On 31 measured rates of molecules in water, ωB97M-V's barriers are 13 kJ/mol (17%) off on average, which is over a hundredfold in rate. It orders 49 of 53 clearly different pairs of molecules' rates rightly, but its differences are about as far off as the measured ones are large. Against 19 etch rates of Si, Ge and their compounds, each taken as one site's barrier, it's 27 kJ/mol (30%) off, and orders only 16 of 21 clear pairs rightly, so it doesn't predict selectivities. Its 22 activation energies are 30 kJ/mol (51%) too low on average. No molecule tested an oxidation, fluoride's attack on Si, or any bond of Si or Ge but Si–O, and nothing tested HfO₂, ZrO₂, a low-k film or any III–V compound but AlN. For Si–Si and Si–H bonds, ωB97M-V's barriers are 4 kJ/mol (5%) off on average against five etch rates of silicon, in baths with no oxidant. H₃O⁺ has to stay beside the bond, and one of its own few waters attacks, so its barrier is probably higher than in a bath. Water's own path also runs in such a bath, so a barrier above water's doesn't mean that this etchant slows the step. In our own tests, three new searches in place of the one, with an earlier and less thorough way of following them up, moved 102 barriers by 4 kJ/mol (6%) on average, 13 of them by over 10, and by at most 26. Converging and vibrating the structures again in a triple-zeta basis on every atom moved 21 smaller cases' barriers by 1.2 kJ/mol (1.4%) on average, and by at most 4. The forces leave out the grid's response. Adding it, on a finer grid, moved 34 structures' free energies by 0.3 kJ/mol on average (0.4% of a typical barrier), and by at most 3.", "separate_reactants": {"about": "The zero of every level is the cluster alone at 1 mol/L, and the etchant together with its waters at 1 mol/L, each in the continuum.", "cluster": {"centre": "Si3", "centre's_charge": 1.24, "centre's_neighbours": [{"atoms": "Si3–H10", "group": "H, which leaves", "length_ang": 1.479, "bond_order": 0.88, "charge": -0.18}, {"atoms": "Si3–O2", "group": "O(Si)", "length_ang": 1.641, "bond_order": 0.73, "charge": -1.01, "hydrogen_bonds_accepted": 0, "angle_from_the_leaving_atom": 107}, {"atoms": "Si3–Si4", "group": "SiH₃", "length_ang": 2.351, "bond_order": 0.93, "charge": 0.31, "angle_from_the_leaving_atom": 114}, {"atoms": "Si3–O5", "group": "O(Si)", "length_ang": 1.641, "bond_order": 0.73, "charge": -1.01, "hydrogen_bonds_accepted": 0, "angle_from_the_leaving_atom": 107}], "highest_filled_eV": -9.711, "lowest_empty_eV": 0.897}, "etchant_with_its_waters": {"molecules": "H₃O⁺ + 3 H₂O", "highest_filled_eV": -12.24, "imaginary_modes_counted_as_real_per_cm": ["30i"]}}, "mechanism": "direct: no adduct of the new group was found to lie on the path", "lowest_path_found": [{"point": "the reactants' complex", "molecules": "Si₄H₁₀O₂ + H₃O⁺ + 3 H₂O", "free_energy_at_25_C_kJ_per_mol": {"ωB97M-V": 44.2, "PBE0-D3(BJ)": 38.8, "r²SCAN-D4": 42.0, "LC-ωPBE-D3(BJ)": 42.6, "ωB97M-V in C-PCM": 49.4}, "energy_without_thermal_terms_by_ωB97M-V_kJ_per_mol": -27.7, "centre": "Si3", "centre's_charge": 1.19, "centre's_neighbours": [{"atoms": "Si3–H7", "group": "H, which leaves", "length_ang": 1.476, "bond_order": 0.9, "charge": -0.16}, {"atoms": "Si3–O2", "group": "O(Si)", "length_ang": 1.656, "bond_order": 0.72, "charge": -1.0, "hydrogen_bonds_accepted": 1, "angle_from_the_leaving_atom": 106}, {"atoms": "Si3–Si4", "group": "SiH₃", "length_ang": 2.351, "bond_order": 0.94, "charge": 0.33, "angle_from_the_leaving_atom": 115}, {"atoms": "Si3–O5", "group": "O(Si)", "length_ang": 1.656, "bond_order": 0.71, "charge": -1.0, "hydrogen_bonds_accepted": 1, "angle_from_the_leaving_atom": 106}]}, {"point": "saddle 1", "what": "Between the two ends of its descents, Si3–O11 forms, Si3–H7 breaks, H22 moves from O8 to O9, H24 moves from O9 to H7 and H29 moves from O11 to O10.", "unstable_mode_per_cm": "815i", "that_mode_mostly_changes": ["O9–H24", "H7–H24"], "free_energy_at_25_C_kJ_per_mol": {"ωB97M-V": 122.6, "PBE0-D3(BJ)": 115.3, "r²SCAN-D4": 105.0, "LC-ωPBE-D3(BJ)": 121.9, "ωB97M-V in C-PCM": 127.5}, "energy_without_thermal_terms_by_ωB97M-V_kJ_per_mol": 64.9, "centre": "Si3", "centre's_charge": 1.36, "centre's_neighbours": [{"atoms": "Si3–H7", "group": "H, which leaves", "length_ang": 1.708, "bond_order": 0.38, "charge": -0.25}, {"atoms": "Si3–O2", "group": "O(Si)", "length_ang": 1.636, "bond_order": 0.73, "charge": -1.01, "hydrogen_bonds_accepted": 0, "angle_from_the_leaving_atom": 91}, {"atoms": "Si3–Si4", "group": "SiH₃", "length_ang": 2.336, "bond_order": 0.92, "charge": 0.37, "angle_from_the_leaving_atom": 82}, {"atoms": "Si3–O5", "group": "O(Si)", "length_ang": 1.636, "bond_order": 0.72, "charge": -1.01, "hydrogen_bonds_accepted": 0, "angle_from_the_leaving_atom": 91}, {"atoms": "Si3–O11", "group": "OH₂", "length_ang": 1.912, "bond_order": 0.39, "charge": -0.69, "hydrogen_bonds_accepted": 0, "angle_from_the_leaving_atom": 173}], "other_changing_bonds": [{"atoms": "H7–H24", "length_ang": 0.989, "bond_order": 0.39}, {"atoms": "O9–H24", "length_ang": 1.249, "bond_order": 0.4}, {"atoms": "O10–H29", "length_ang": 1.545, "bond_order": 0.18}, {"atoms": "O11–H29", "length_ang": 1.025, "bond_order": 0.65}]}, {"point": "the products' complex", "molecules": "Si₄H₁₀O₃ + H₃O⁺ + H₂ + 2 H₂O", "energy_without_thermal_terms_by_ωB97M-V_kJ_per_mol": -91.8, "centre": "Si3", "centre's_charge": 1.53, "centre's_neighbours": [{"atoms": "Si3–H7", "group": "H₂, which leaves", "length_ang": 3.671, "bond_order": 0, "charge": 0.01}, {"atoms": "Si3–O2", "group": "O(Si)", "length_ang": 1.649, "bond_order": 0.7, "charge": -1.0, "hydrogen_bonds_accepted": 1}, {"atoms": "Si3–Si4", "group": "SiH₃", "length_ang": 2.341, "bond_order": 0.9, "charge": 0.32}, {"atoms": "Si3–O5", "group": "O(Si)", "length_ang": 1.618, "bond_order": 0.76, "charge": -1.0, "hydrogen_bonds_accepted": 0}, {"atoms": "Si3–O11", "group": "OH", "length_ang": 1.655, "bond_order": 0.72, "charge": -0.87, "hydrogen_bonds_accepted": 1}]}], "barrier": {"range_over_the_methods_kJ_per_mol": 22.5, "that_range_as_percent_of_ωB97M-V's_barrier": 18, "by_ωB97M-V_it_runs": "from the separate reactants to saddle 1", "its_parts_by_ωB97M-V_kJ_per_mol": {"energy_in_a_vacuum": 45.2, "the_continuum": 19.7, "zero_point_energy": -0.7, "thermal_enthalpy": -2.3, "minus_T_times_entropy": 60.8}, "the_same_rise_by_the_structures'_B3LYP-D4_kJ_per_mol": 129.7}, "rates": [{"celsius": 25, "barrier_by_ωB97M-V_kJ_per_mol": 122.6, "log10_of_the_rate_per_second_with_1_mol_per_L_of_etchant": {"ωB97M-V": -8.7, "PBE0-D3(BJ)": -7.4, "r²SCAN-D4": -5.6, "LC-ωPBE-D3(BJ)": -8.6, "ωB97M-V in C-PCM": -9.5}, "log10_of_the_dilute_rate_constant_from_the_separate_reactants_by_ωB97M-V_L_per_mol_s": -8.7}, {"celsius": 80, "barrier_by_ωB97M-V_kJ_per_mol": 133.5, "log10_of_the_rate_per_second_with_1_mol_per_L_of_etchant": {"ωB97M-V": -6.9, "PBE0-D3(BJ)": -5.8, "r²SCAN-D4": -4.3, "LC-ωPBE-D3(BJ)": -6.8, "ωB97M-V in C-PCM": -7.6}}, {"celsius": 160, "barrier_by_ωB97M-V_kJ_per_mol": 149.1, "log10_of_the_rate_per_second_with_1_mol_per_L_of_etchant": {"ωB97M-V": -5.0, "PBE0-D3(BJ)": -4.1, "r²SCAN-D4": -2.9, "LC-ωPBE-D3(BJ)": -4.9, "ωB97M-V in C-PCM": -5.6}}], "net_reaction": {"about": "That bond's reaction with the neutral reagent, between separate molecules in the continuum with no explicit water, each at 1 mol/L but for water, which is pure. Against eight measured equilibria, ωB97M-V's net reactions are 28 kJ/mol (109%) too favourable for the four in which HF replaces a borate's OH, and 6 (47%) off on average for the rest.", "smiles": "O + [SiH3]O[SiH]([SiH3])O[SiH3] >> O[Si]([SiH3])(O[SiH3])O[SiH3] + [H][H]", "free_energy_at_25_C_kJ_per_mol": {"ωB97M-V": -91.7, "PBE0-D3(BJ)": -83.7, "r²SCAN-D4": -97.6, "LC-ωPBE-D3(BJ)": -86.9, "CCSD(T)": -90.1, "ωB97M-V in C-PCM": -98.9}, "energy_without_thermal_terms_by_ωB97M-V_kJ_per_mol": -81.0}, "other_saddles_or_held_points": {"about": "These are the structures' own B3LYP-D4 energies, with no thermal terms, above the reactants' complex. None is on the paths above.", "list": [{"between": ["the reactants' complex", "an adduct"], "is_a_saddle": true, "energy_kJ_per_mol": 84.8, "changing_bonds_ang": ["O–Si 1.72", "Si–O 1.78", "Si–O 1.89"]}, {"between": ["an adduct", "an adduct"], "is_a_saddle": true, "energy_kJ_per_mol": 101.9, "changing_bonds_ang": ["O–H 1.20", "O–H 1.22"]}, {"between": ["an adduct", "an adduct"], "is_a_saddle": true, "energy_kJ_per_mol": 102.9, "changing_bonds_ang": ["O–H 1.13", "O–H 1.30"]}, {"between": ["the reactants' complex", "an adduct"], "is_a_saddle": true, "energy_kJ_per_mol": 104.6, "changing_bonds_ang": ["O–H 1.05", "O–H 1.20", "O–H 1.21", "O–H 1.49"]}, {"between": ["the products' complex", "an adduct"], "is_a_saddle": true, "energy_kJ_per_mol": 106.3, "changing_bonds_ang": ["Si–H 1.72", "H–H 1.07", "O–H 1.15"]}, {"between": ["the products' complex", "an adduct"], "is_a_saddle": true, "energy_kJ_per_mol": 110.7, "changing_bonds_ang": ["Si–H 1.68", "H–H 1.14", "O–H 1.10"]}]}, "starts_in_the_search": 8861, "series": ["Si–H, with SiH₃ or OSiH₃ on the centre, in which what changes is the number of OSiH₃ groups on the centre", "Si(OSiH₃)₂(SiH₃)–H with each etchant"], "structures_ang": {"the separate cluster": ["Si -0.130 -2.521 0.706", "O -0.187 -1.541 -0.617", "Si -0.222 -0.019 -1.230", "Si -2.047 1.151 -0.322", "O 1.175 0.759 -0.861", "Si 2.127 1.476 0.278", "H 1.213 -2.439 1.330", "H -1.158 -2.097 1.688", "H -0.397 -3.907 0.261", "H -0.267 -0.149 -2.703", "H -3.322 0.463 -0.657", "H -2.097 2.537 -0.858", "H -1.918 1.218 1.158", "H 3.106 2.340 -0.419", "H 1.288 2.294 1.187", "H 2.836 0.436 1.060"], "the reactants' complex": ["Si 0.139 1.259 2.472", "O 0.656 1.138 0.893", "Si 0.143 1.475 -0.644", "Si -0.991 3.534 -0.713", "O -0.865 0.262 -1.149", "Si -2.388 -0.327 -0.815", "H 1.340 1.395 -1.504", "O -0.483 -2.788 1.159", "O 2.927 -0.587 0.721", "O 0.723 -1.618 -2.588", "O 1.599 -2.505 -0.344", "H 1.299 1.652 3.300", "H -0.934 2.278 2.547", "H -0.378 -0.061 2.901", "H -0.189 4.585 -0.035", "H -1.217 3.920 -2.129", "H -2.305 3.402 -0.031", "H -2.460 -1.692 -1.375", "H -2.592 -0.342 0.652", "H -3.395 0.551 -1.454", "H -0.455 -3.593 1.701", "H 0.787 -2.627 0.264", "H -0.572 -2.059 1.796", "H 2.267 0.132 0.795", "H 3.638 -0.231 0.165", "H 0.076 -0.948 -2.285", "H 0.209 -2.265 -3.096", "H 2.166 -1.747 0.054", "H 1.255 -2.191 -1.259"], "saddle 1": ["Si -2.164 1.362 0.512", "O -0.535 1.187 0.361", "Si 0.736 0.703 -0.548", "Si 2.391 2.232 -1.163", "O 0.848 -0.906 -0.828", "Si 1.198 -2.405 -0.251", "H 1.724 0.548 0.836", "O -1.309 -1.252 2.689", "O 0.961 0.029 2.875", "O -1.863 -1.040 -2.736", "O -0.188 0.838 -2.217", "H -2.639 2.412 -0.423", "H -2.848 0.085 0.195", "H -2.456 1.769 1.904", "H 3.659 1.469 -1.308", "H 2.551 3.202 -0.049", "H 2.126 2.973 -2.424", "H -0.015 -2.979 0.381", "H 1.616 -3.250 -1.392", "H 2.289 -2.332 0.752", "H -1.503 -1.787 3.476", "H 0.099 -0.500 2.802", "H -1.340 -1.878 1.948", "H 1.353 0.315 1.723", "H 1.628 -0.574 3.246", "H -2.489 -0.825 -3.447", "H -2.418 -1.205 -1.955", "H -0.538 1.698 -2.507", "H -0.873 0.113 -2.452"], "the products' complex": ["Si 0.071 2.602 1.710", "O -0.086 1.376 0.593", "Si 0.698 0.679 -0.680", "Si 2.812 1.621 -1.032", "O 0.780 -0.918 -0.435", "Si 0.931 -2.312 0.428", "H 1.899 -0.040 2.713", "O -2.779 -2.041 -0.473", "O -2.306 -0.298 1.296", "O -1.875 -1.299 -2.671", "O -0.271 0.802 -2.016", "H 1.460 3.115 1.669", "H -0.884 3.678 1.366", "H -0.242 2.044 3.043", "H 3.666 1.430 0.168", "H 2.685 3.073 -1.316", "H 3.443 0.948 -2.196", "H 0.349 -3.411 -0.375", "H 2.366 -2.578 0.680", "H 0.210 -2.189 1.715", "H -2.580 -1.315 0.249", "H -2.011 -0.735 2.111", "H -3.746 -2.131 -0.551", "H 2.494 0.180 2.293", "H -1.564 0.288 1.040", "H -1.278 -0.527 -2.503", "H -2.393 -1.730 -1.416", "H -0.540 1.674 -2.344", "H -1.312 -1.986 -3.064"]}, "run_times": ["search by a learned potential (OrbMol-v2) plus a model of solvation (29 atoms): 848 s on 32 vCPUs (AMD EPYC).", "convergence of saddles, with the descents to their ends, by B3LYP-D4 in C-PCM water, in PySCF, 7 runs (29 atoms): 371 to 1,557 s each on 8 vCPUs (AMD EPYC).", "relaxation of the lowest candidates by B3LYP-D4 in C-PCM water, in PySCF, 4 runs (17 to 29 atoms): 176 to 568 s each on 8 vCPUs (AMD EPYC, Intel Xeon).", "vibrations by B3LYP-D4 in C-PCM water, in PySCF, 3 runs (29 atoms): 520 to 823 s each on 32 vCPUs (AMD EPYC).", "def2-TZVPD single points in PySCF, in four functionals in SMD water, and in ωB97M-V also in C-PCM and a vacuum, 13 runs (2 to 29 atoms): 5 to 1,548 s each on 4 vCPUs (AMD EPYC, Intel Xeon).", "search by a learned potential (OrbMol-v2) plus a model of solvation, 3 runs (13 to 17 atoms): 148 to 310 s each on 16 vCPUs (AMD EPYC).", "relaxation of the lowest candidates by B3LYP-D4 in C-PCM water, in PySCF, 4 runs (2 to 16 atoms): 12 to 212 s each on 4 vCPUs (AMD EPYC).", "vibrations by B3LYP-D4 in C-PCM water, in PySCF, 2 runs (16 to 17 atoms): 169 to 204 s each on 16 vCPUs (AMD EPYC).", "vibrations by B3LYP-D4 in C-PCM water, in PySCF, 3 runs (2 to 13 atoms): 4 to 149 s each on 4 vCPUs (AMD EPYC, Intel Xeon).", "search by a learned potential (OrbMol-v2) plus a model of solvation, 2 runs (2 to 3 atoms): 10 to 13 s each on 4 vCPUs (AMD EPYC)."]}